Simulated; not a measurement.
{"formula": "K2AgCuCl4", "space_group": "Imma", "property": "Bader charges", "method": {"name": "r²SCAN+rVV10, with Bader's analysis of the density", "program": "our DFT code", "known_error": "In our tests on over 100 crystals, our DFT code's and VASP's mean charges of an element differed by 0.01 e in the median, and by about 0.3 e at most, in perchlorates, where our DFT code's match a calculation with all the electrons."}, "notes": ["A Bader charge is not an oxidation state: in a salt it's usually smaller, and in an alloy it also counts how the atoms share the space.", "Our own script averages the atoms' charges, and gives any maximum of the density on a bond between two like atoms of a non-metal or metalloid to those atoms.", "The remaining notes are on the crystal's structure and ground state.", "r²SCAN binds monovalent Cu in halides too weakly against divalent Cu and the metal, by 0.3 to 0.5 eV for each Cu atom in our tests against measurement. So it makes the real CuCl, CuBr and CuI unstable, and halides with less Cu too stable.", "r²SCAN+rVV10 puts Cu's and Ag's filled d levels too high, so such a compound's gap is typically 1 to 2 eV too narrow, and can close."], "caution": "The crystal's structure or ground state is in some doubt; see the notes after the results.", "values": {"mean_charges_e": {"K": 0.84, "Ag": 0.57, "Cu": 0.62, "Cl": -0.72}, "mean_basin_volumes_Å3": {"K": 20.6, "Ag": 22.9, "Cu": 17.3, "Cl": 31.3}}, "structure": {"cell": {"a": 8.903, "b": 8.65, "c": 10.727}, "sites": [["K", "4a", 0, 0, 0], ["K", "4c", 0.25, 0.25, 0.25], ["Ag", "4b", 0, 0, 0.5], ["Cu", "4d", 0.25, 0.25, 0.75], ["Cl", "8h", 0, 0.0134, 0.2738], ["Cl", "8i", 0.2459, 0.25, 0.9524]], "relaxed_in": "r²SCAN+rVV10", "starting_structure": "a calculated one from the Alexandria database"}, "ground_state": {"method": "r²SCAN+rVV10", "program": "our DFT code", "energy_above_hull_meV_per_atom": 81, "magnetic_order": "none"}, "notes_on_the_results": {"notes": ["The remaining notes are on the crystal's structure and ground state.", "The crystal's relaxation moved far from the starting structure."]}, "run_times": {"this_property": ["Our DFT code, r²SCAN+rVV10 single point with Bader charges (16 atoms, 108 k-points): 17 s on 16 vCPUs (Intel Xeon)."]}}